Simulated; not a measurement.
{"formula": "MgCd3Te4", "space_group": "Amm2", "property": "spontaneous polarisation and its reversal", "method": {"name": "r²SCAN+rVV10, with a search for a non-polar structure from which the Berry phase could be followed, at 0 K", "program": "The DFT code, with our own scripts for that search", "known_error": "The error of these figures isn't known, since our tests against measurement counted no such run."}, "notes": ["Of five far references that were found, DFT was given only the one that a learned potential, PET-OMat, chose after relaxing each itself. No value here is the potential's.", "The search can miss a real ferroelectric, as in our tests it did NaNO₂, which reverses by turning its groups.", "The values leave out spin–orbit coupling.", "The remaining notes are on the crystal's structure and ground state.", "The gap in r²SCAN+rVV10 is typically 20 to 30% too narrow, by our tests.", "With spin–orbit coupling a gap in r²SCAN+rVV10 is usually too narrow, so it needn't be nearer the real one than the gap without."], "caution": "Some of these results are doubtful; see the notes after them.", "structure": {"cell": {"a": 4.596, "b": 9.184, "c": 12.992}, "sites": [["Mg", "2a", 0, 0, 0], ["Cd", "2a", 0, 0, 0.498], ["Cd", "4e", 0.5, 0.2488, 0.249], ["Te", "2b", 0.5, 0, 0.1212], ["Te", "2b", 0.5, 0, 0.6239], ["Te", "4d", 0, 0.247, 0.8752]], "relaxed_in": "r²SCAN+rVV10", "starting_structure": "a calculated one, made by putting other elements into a structure from the Materials Project or the Crystallography Open Database and relaxing it with the learned potential PET-OMat"}, "values": {"spontaneous_polarisation_μC_per_cm2": null, "switching_barrier_upper_bound_meV_per_atom": null, "polar_well_depth_upper_bound_meV_per_atom": null, "ideal_switching_field_upper_bound_MV_per_cm": null}, "ground_state": {"method": "r²SCAN+rVV10", "program": "dft", "energy_above_hull_meV_per_atom": 2, "magnetic_order": "none"}, "notes_on_the_results": {"notes": ["This run failed a check, so its figures are only in these notes, as calculated, and aren't given as values. The non-polar structure that was found is so distant that, without a firm path to it, it says little of the polar well.", "No polarisation or barrier is given. The reference is a non-polar structure halfway to the reversed crystal, but it has no gap, or one under 0.15 eV, in r²SCAN+rVV10 (whose gaps are usually too narrow). Each atom is taken straight to a nearby place of its kind in the reversed copy, so routes on which a group turns far, and most on which layers slide, aren't tried.", "Relaxed with its symmetry held, the reference has space group C2/m, and came out 108 meV per atom above the crystal.", "With its own axes and origin, it has a = 14.149 Å, b = 4.257 Å, c = 7.422 Å and beta = 100.76°, with Mg at 2a (0, 0, 0), Cd at 2d (0, 0.5, 0.5), Cd at 4i (0.2466, 0, 0.7508), Te at 4i (0.1236, 0, 0.3873) and Te at 4i (0.3768, 0, 0.1041).", "The search found only far references, which take a large shear, or a shift of over 1.2 Å for some atom or 0.56 Å as a root mean square. A real crystal may well not switch by so long a route."]}, "run_times": {"this_property": ["The learned potential PET-OMat, screening of polarisation-switching paths (8 atoms, 5 paths): 23 s on 4 vCPUs (AMD EPYC).", "r²SCAN+rVV10 relaxation, 4 runs (8 atoms): from 15 s (36 k-points, 14 steps) to 38 s (180 k-points, 11 steps) on 16 vCPUs (AMD EPYC), summing to 1.9 min.", "Together these used 31 vCPU-minutes."]}}